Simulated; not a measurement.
{"formula": "La3CuO6", "space_group": "P2/m", "property": "electric field gradients and quadrupole couplings", "method": {"name": "r²SCAN", "program": "dft", "known_error": "In our tests on 74 crystals, 83 quadrupole couplings of various elements lay typically 10% from the measured ones, and within 25% four times in five, though small ones can be far off."}, "notes": ["The gradients are for atoms at rest. Vzz is the tensor's principal value of largest size. A coupling is the size of eQVzz/h, for the isotope's tabulated quadrupole moment Q (Stone, IAEA, INDC(NDS)-0833, 2021). A site's number counts its element's sites in the structure's order.", "The remaining notes are on the crystal's structure and ground state.", "In our tests on oxides and fluorides of Cu or Ag that is beyond divalent, the gap in r²SCAN was typically 45 to 65% narrower than HSE06's, which may itself be too wide."], "values": {"sites": {"La1": {"Vzz_1e21_V_per_m2": -14.7, "asymmetry": 0.13, "isotope": "139La", "quadrupole_coupling_size_MHz": 73.3, "highest_NQR_line_MHz": 15.7}, "La2": {"Vzz_1e21_V_per_m2": 8.78, "asymmetry": 0.77, "isotope": "139La", "quadrupole_coupling_size_MHz": 43.8, "highest_NQR_line_MHz": 8.78}, "Cu": {"Vzz_1e21_V_per_m2": -11.2, "asymmetry": 0.08, "Vzz_axis": "at 89° to its shortest bond (to O)", "isotope": "63Cu", "quadrupole_coupling_size_MHz": 59.8, "highest_NQR_line_MHz": 29.9}, "O1": {"Vzz_1e21_V_per_m2": 1.45, "asymmetry": 0.32, "isotope": "17O", "quadrupole_coupling_size_MHz": 0.897, "highest_NQR_line_MHz": 0.264}, "O2": {"Vzz_1e21_V_per_m2": 11.4, "asymmetry": 0.27, "isotope": "17O", "quadrupole_coupling_size_MHz": 7.08, "highest_NQR_line_MHz": 2.09}}}, "structure": {"cell": {"a": 3.983, "b": 5.605, "c": 6.849, "beta": 103.64}, "sites": [["La", "1a", 0, 0, 0], ["La", "2n", 0.3857, 0.5, 0.7191], ["Cu", "1c", 0, 0, 0.5], ["O", "2j", 0.5, 0.2546, 0], ["O", "4o", 0.1296, 0.237, 0.3439]], "relaxed_in": "r²SCAN", "starting_structure": "a calculated one, made by putting other elements into a structure from the Materials Project or the Crystallography Open Database and relaxing it with the learned potential PET-OMat"}, "ground_state": {"method": "r²SCAN", "program": "dft", "energy_above_hull_meV_per_atom": 2, "magnetic_order": "none"}, "notes_on_the_results": {"notes": ["By Löwdin's projections, Cu's d orbitals hold 9.17 electrons, and dxy + dx²−y² − (dxz + dyz)/2 − dz² is −0.67, with z along the axis of Vzz. These counts move charge from anions to cations, so they compare only between sites with like neighbours, and to about 0.03 electron. A positive imbalance makes Vzz more positive, but uneven p orbitals, which aren't counted, often outweigh it.", "The remaining notes are on the crystal's structure and ground state.", "The crystal's relaxation began in space group P-1 with 10 atoms in the primitive cell, and ended within 0.03 Å of the higher symmetry of space group P2/m."]}, "run_times": {"this_property": ["r²SCAN single point with electric field gradients (10 atoms, 288 k-points): 8 s on 4 vCPUs (AMD EPYC).", "r²SCAN single point (10 atoms, 288 k-points): 11 s on 4 vCPUs (AMD EPYC).", "Together these used 76 vCPU-seconds."]}}